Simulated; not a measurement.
{"formula": "Na3MnH8", "space_group": "I-42m", "property": "refractive index and optical absorption", "method": {"name": "r²SCAN by independent particles, moved to HSE06's gap, without excitons, local fields, phonons or spin–orbit coupling", "program": "dft", "known_error": "In our tests on 54 crystals with direct gaps over 1.2 eV, it missed the refractive index measured below the gap by 3% on average, while Abbe numbers were about a quarter too high, and absorption near the edge was often only half the measured."}, "notes": ["The onsets share the error of HSE06's gap. In our tests on eight compounds of Cr, Fe, Co or Ni without moments, HSE06's gap was always wider than the measured one, by 0.5 to 2.3 eV, about as much as it lay above plain r²SCAN's.", "Coordinates of k are in the reciprocal axes of the conventional cell.", "The remaining notes are on the crystal's structure and ground state.", "The gap in r²SCAN is typically 20 to 30% too narrow, by our tests."], "values": {"refractive_index_at_long_wavelengths": 1.81, "electronic_permittivity": 3.28, "refractive_index_at_589_nm": 1.85, "refractive_index_at_589_nm_by_polarisation": {"across c": 1.84, "along c": 1.86}, "birefringence_at_long_wavelengths": 0.016, "birefringence_at_589_nm": 0.012, "abbe_number": 31, "onset_of_direct_absorption_at_1_per_μm_eV": 4.06, "onset_above_band_gap_eV": 0.63, "onset_of_direct_absorption_at_10_per_μm_eV": 6.14, "direct_absorption_at_589_nm_per_μm": 0, "efficiency_of_an_ideal_solar_cell_0.5_μm_thick_by_direct_absorption_percent": 0.0}, "structure": {"cell": {"a": 5.432, "c": 7.126}, "sites": [["Na", "2a", 0, 0, 0], ["Na", "4d", 0, 0.5, 0.25], ["Mn", "2b", 0, 0, 0.5], ["H", "8i", 0.1134, 0.1134, 0.3217], ["H", "8i", 0.202, 0.202, 0.551]], "relaxed_in": "r²SCAN", "starting_structure": "a guess, made by putting other elements into another crystal's structure, and relaxing or resizing it with learned potentials"}, "ground_state": {"method": "r²SCAN", "program": "dft", "energy_above_hull_meV_per_atom": 4, "magnetic_order": "none"}, "notes_on_the_results": {"notes": ["Every transition is moved up by 1.68 eV, which makes the least direct gap 3.81 eV, as in HSE06. The band gap in HSE06 is 3.43 eV, and without phonons nothing is absorbed between the two.", "The transition across r²SCAN's least direct gap, at the zone-boundary point k = (0.5, 0.5, 0), is forbidden or nearly so: its Kane energy 2|p|²/m is under 0.01 eV. No transition at that point up to 3.0 eV higher has a mean Kane energy of 1 eV.", "Some polarisation reaches 1 per μm at 4.02 eV, and at 6.13 eV all of them do, a spread of 2.11 eV. By axis, it is first reached at 4.02 eV across c and 6.13 eV along c. In between, the strongest absorption falls back to 0.99 per μm, at 5.54 eV.", "Up to 11 eV, the mean ε₂, smoothed by 0.1 eV, has peaks of 8.0 at 7.7 eV and 7.4 at 8.5 eV.", "The remaining notes are on the crystal's structure and ground state.", "The crystal's relaxation began in space group C2 with 12 atoms in the primitive cell, and ended within 0.03 Å of the higher symmetry of space group I-42m."]}, "run_times": {"this_property": ["HSE06 single point with band energies (12 atoms, 105 k-points, bands at 6 k-points): 9 s on 16 vCPUs (AMD EPYC).", "r²SCAN single point with independent-particle optics (12 atoms, 144 k-points, 72-point k-mesh for the optics, 58 bands, k·p interpolation between the k-points): 41 s on 4 vCPUs (Intel Xeon).", "r²SCAN single point with independent-particle optics (12 atoms, 144 k-points, 1 k-point for the optics, 21 empty bands): 21 s on 4 vCPUs (Intel Xeon).", "Together these used 6.5 vCPU-minutes."]}}